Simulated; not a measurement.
{"formula": "GaPSeS3", "space_group": "P1", "property": "piezoelectric response", "method": {"name": "r²SCAN, from the Berry phases and stresses of strained cells, the Born charges and the vibrations at Γ, at 0 K", "program": "dft", "known_error": "In our tests of r²SCAN on three crystals like wurtzite, d₃₃ was 2 to 20% from the measured one, and a soft crystal's coefficients, or those whose electrons' and atoms' parts largely cancel, can be much further off."}, "notes": ["The coefficients are the independent ones of one domain, in Voigt's notation, with x along a and y in the plane of a and b. e is for a held strain, and d for a free crystal. Both change sign in the inverted crystal.", "The remaining notes are on the crystal's structure and ground state.", "The gap in r²SCAN is typically 20 to 30% too narrow, by our tests."], "values": {"largest_longitudinal_e_C_per_m2": 0.11, "largest_longitudinal_d_pC_per_N": 2.3, "largest_shear_d_pC_per_N": 8.2, "size_of_hydrostatic_d_pC_per_N": 2.0, "largest_longitudinal_g_mV_m_per_N": 33.1, "largest_thickness_coupling_k2_percent": 0.3, "largest_shear_thickness_coupling_k2_percent": 0.8, "largest_clamped_film_e31f_C_per_m2": 0.16, "largest_harvesting_figure_GPa": 0.32, "e_C_per_m2": {"e11": 0.02, "e12": 0.0, "e13": 0.0, "e14": 0.03, "e15": 0.06, "e16": 0.01, "e21": 0.03, "e22": 0.05, "e23": 0.02, "e24": 0.02, "e25": 0.04, "e26": 0.02, "e31": -0.08, "e32": 0.11, "e33": 0.04, "e34": 0.03, "e35": 0.03, "e36": -0.11}, "d_pC_per_N": {"d11": 1.0, "d12": 0.6, "d13": -0.9, "d14": 1.1, "d15": 1.9, "d16": 0.3, "d21": 1.1, "d22": 1.7, "d23": -1.0, "d24": 0.6, "d25": 1.4, "d26": 1.3, "d31": -2.1, "d32": 1.5, "d33": 1.3, "d34": 1.7, "d35": 1.0, "d36": -7.2}}, "structure": {"cell": {"a": 5.611, "b": 5.718, "c": 5.937, "alpha": 117.49, "beta": 118.06, "gamma": 90.1}, "sites": [["Ga", "1a", 0, 0, 0], ["P", "1a", 0.2567, 0.7616, 0.5057], ["Se", "1a", 0.8854, 0.4092, 0.2509], ["S", "1a", 0.1543, 0.0935, 0.7446], ["S", "1a", 0.3552, 0.8577, 0.2605], ["S", "1a", 0.5937, 0.6569, 0.7444]], "relaxed_in": "r²SCAN", "starting_structure": "a calculated one from the Open Quantum Materials Database"}, "ground_state": {"method": "r²SCAN", "program": "dft", "energy_above_hull_meV_per_atom": 3, "magnetic_order": "none"}, "notes_on_the_results": {"notes": ["Elastic constants, with the atoms free and no field: C₁₁ = 49.4, C₁₂ = 1.5, C₁₃ = 25.1, C₂₂ = 43.6, C₂₃ = 24.1, C₃₃ = 46.5, C₄₄ = 28.3, C₅₅ = 29.5 and C₆₆ = 15.3 GPa, among others.", "The longitudinal e is largest in size along (x, y, z) = (0.05, 0.78, 0.63), at +0.11 C/m². Of that, −0.07 comes from the electrons with the atoms held, and +0.18 from the atoms' shifts, to which the vibration at 225 cm⁻¹ (48% Se, 33% S and 15% Ga, by kinetic energy) gives +0.15.", "A plate's most nearly longitudinal thickness vibration has a coupling k² of up to 0.3%, with the plate's normal along (x, y, z) = (0.08, 0.84, 0.54). Along it, the static permittivity with the cell held is 8.4, and the stiffness against stretching is 54 GPa. A shear thickness vibration's k² is up to 0.8%, with the normal along (x, y, z) = (−0.67, −0.35, 0.65). Its motion is along (x, y, z) = (0.51, 0.51, 0.69), with an e of 0.07 C/m² in size and a stiffness at zero field of 9.3 GPa. The static permittivity along that normal is 8.2.", "In a film that its substrate holds in the plane, the transverse coefficient e₃₁,f, which is the charge on its faces for a stretch in the plane, is up to 0.16 C/m² in size, with the film's normal along (x, y, z) = (−0.28, −0.28, 0.92). With that normal, e₃₁,f is −0.16 C/m² for a stretch along (x, y, z) = (0.84, 0.38, 0.38), against +0.11 for one across that. Of the −0.16, +0.39 comes from the electrons with the atoms held, and −0.55 from the atoms' shifts. The harvesting figure e₃₁,f²/ε is up to 0.32 GPa, with the normal along (x, y, z) = (−0.30, −0.30, 0.90), where the film's relative permittivity is 8.7.", "In size, the largest longitudinal d is 2.3 pC/N, along (x, y, z) = (0.61, 0.77, −0.17). The largest voltage coefficient g of a plate with electrodes on its faces, which is d over the free crystal's permittivity, both along its normal, is 33.1 mV m/N, along (x, y, z) = (0.60, 0.78, −0.16). The largest shear coefficient of any cut is 8.2 pC/N in size, with the field along (x, y, z) = (0.11, −0.06, 0.99), and the shear in the plane normal to the field. The hydrostatic coefficient, which is the polarisation that an equal pressure on all sides gives, is 2.0 pC/N in size."]}, "run_times": {"this_property": ["r²SCAN DFPT Γ-point phonons, permittivity and Born charges with their ground state (6 atoms, 120 k-points, further k-points of its own for the field's response): 30 s on 16 vCPUs (AMD EPYC).", "r²SCAN single point with Berry-phase polarisation, 13 runs (6 atoms, 5×5×5 k-mesh): 14 to 20 s each on 4 vCPUs, summing to 3.9 min.", "Together these used 23 vCPU-minutes."]}}